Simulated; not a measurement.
{"formula": "Zr2TiAl", "space_group": "Fm-3m", "property": "phonon spectrum", "method": {"name": "harmonic phonons by finite displacements in r²SCAN", "program": "The DFT code for the forces and phonopy 4.13 for the interpolation, with our own scripts for the force constants and sums", "known_error": "In our tests on crystals that r²SCAN makes magnetic metals, the highest optical frequency at Γ, without any longitudinal shift, was typically 4% from the measured one and at worst 19% (12 crystals), but it gave a stable ferromagnet (hcp Co) a large imaginary mode in two programs."}, "notes": ["The force constants are from frozen waves at 8 distinct wavevectors, on a superlattice that is at least 19 Å across.", "The electrons are smeared by 0.15 eV, which weakens any anomaly that comes from the Fermi surface.", "The sums over the modes are given whether or not the crystal survives to each temperature, and leave out anharmonicity, thermal expansion, the electrons' part and the spins' part.", "The k-points can move a metal's low modes far: in our tests a denser mesh raised one by half in one metal, and made a large imaginary one real in another.", "An instability that the Fermi surface causes between the calculated wavevectors could be missed, as could a weak one to a uniform strain.", "The Debye temperature is that of a Debye spectrum with the same mean frequency, and can lie far from the usual one, which rests on the sound waves.", "The dispersion's lines are in the reciprocal axes of the conventional cell, and run from Γ up to the wave that doubles the primitive cell. A point with * is interpolated, which is least sure for the lowest branches, and can make a real mode imaginary.", "The remaining notes are on the crystal's structure and ground state.", "A real form can lie above another if it is made at high pressure or temperature. DFT can also misrank two forms, as r²SCAN puts rutile above anatase, and hcp Co above bcc.", "r²SCAN can give a metal moments that are too large, or that the real one lacks, and can choose the wrong order."], "caution": "The crystal's structure or ground state is in some doubt; see the notes after the results.", "values": {"has_imaginary_modes": false, "highest_frequency_cm-1": 278, "optical_frequencies_at_gamma_cm-1": [172, 172, 172, 176, 176, 176, 276, 276, 276], "frequencies_at_zone_boundary_cm-1": {"X": [73, 73, 124, 124, 139, 170, 186, 187, 187, 265, 277, 277], "L": [104, 104, 104, 104, 128, 136, 192, 192, 193, 266, 274, 274]}, "dispersion_cm-1": {"(ζ, 0, 0)": {"ζ = 0": [0, 0, 0, 172, 172, 172, 176, 176, 176, 276, 276, 276], "ζ = 1/4*": [43, 43, 60, 152, 152, 166, 180, 187, 187, 271, 276, 276], "ζ = 1/2": [80, 80, 112, 121, 121, 154, 190, 192, 192, 261, 276, 276], "ζ = 3/4*": [87, 87, 111, 111, 143, 150, 190, 190, 193, 261, 277, 277], "ζ = 1": [73, 73, 124, 124, 139, 170, 186, 187, 187, 265, 277, 277]}, "(ζ, ζ, 0)": {"ζ = 0": [0, 0, 0, 172, 172, 172, 176, 176, 176, 276, 276, 276], "ζ = 1/4*": [35, 59, 93, 138, 146, 166, 176, 189, 191, 270, 274, 276], "ζ = 1/2": [60, 100, 106, 126, 145, 152, 179, 186, 194, 267, 275, 275], "ζ = 3/4*": [71, 103, 108, 132, 133, 146, 184, 190, 193, 269, 275, 277], "ζ = 1": [73, 73, 124, 124, 139, 170, 186, 187, 187, 265, 277, 277]}, "(ζ, ζ, ζ)": {"ζ = 0": [0, 0, 0, 172, 172, 172, 176, 176, 176, 276, 276, 276], "ζ = 1/8*": [28, 28, 63, 154, 163, 163, 181, 181, 188, 274, 276, 276], "ζ = 1/4": [54, 54, 112, 133, 147, 147, 186, 186, 193, 270, 274, 274], "ζ = 3/8*": [79, 79, 123, 127, 127, 138, 191, 191, 192, 267, 274, 274], "ζ = 1/2": [104, 104, 104, 104, 128, 136, 192, 192, 193, 266, 274, 274]}}, "density_of_states": {"bin_width_cm-1": 20, "percent_of_modes": [0, 0, 1, 5, 10, 10, 14, 9, 2, 24, 0, 0, 0, 25]}, "mean_frequency_cm-1": 172, "mean_frequency_by_element_cm-1": {"Zr": 142, "Ti": 161, "Al": 243}, "debye_temperature_of_the_mean_frequency_K": 330, "widest_gap_cm-1": 65, "branch_groups": [{"branches": 9, "range_cm-1": [0, 194], "kinetic_energy_percent": {"Zr": 61, "Ti": 33}}, {"branches": 3, "range_cm-1": [259, 278], "kinetic_energy_percent": {"Al": 82, "Zr": 17}}], "zero_point_energy_meV_per_atom": 32.0, "vibrational_free_energy_meV_per_atom": {"50 K": 32, "100 K": 28, "200 K": 10, "298 K": -19, "600 K": -150, "1000 K": -383}, "vibrational_entropy_J_per_K_mol_atoms": {"50 K": 2.9, "100 K": 10.5, "200 K": 23.6, "298 K": 32.6, "600 K": 49.5, "1000 K": 62.1}, "isochoric_heat_capacity_J_per_K_mol_atoms": {"50 K": 6.6, "100 K": 15.4, "200 K": 21.7, "298 K": 23.4, "600 K": 24.5, "1000 K": 24.8}, "isochoric_specific_heat_at_298_K_J_per_g_K": 0.363, "mean_on_site_force_constant_N_per_m": {"Zr": 124, "Ti": 79, "Al": 100}, "rms_displacement_along_one_axis_at_298_K_Å": {"Zr": 0.082, "Ti": 0.096, "Al": 0.096}, "rms_displacement_along_one_axis_at_0_K_Å": {"Zr": 0.039, "Ti": 0.05, "Al": 0.055}}, "structure": {"cell": {"a": 6.855}, "sites": [["Zr", "8c", 0.25, 0.25, 0.25], ["Ti", "4a", 0, 0, 0], ["Al", "4b", 0.5, 0.5, 0.5]], "relaxed_in": "r²SCAN", "starting_structure": "a calculated one from the Materials Project"}, "ground_state": {"method": "r²SCAN", "program": "dft", "energy_above_hull_meV_per_atom": 69, "magnetic_order": "ferromagnetic"}, "notes_on_the_results": {"notes": ["The zone's boundary is listed only where a wave doubles the cell. The softest mode there has 45% of its kinetic energy on Zr, 39% on Ti and 16% on Al, and moves the atoms mostly across the wavevector. Ti moves furthest.", "The forces are those of its calculated ferromagnetic order at 0 K.", "The remaining notes are on the crystal's structure and ground state.", "Another structure of this formula, one from Alexandria in space group P4/mmm, lies 39 meV per atom below the crystal."]}, "run_times": {"this_property": ["r²SCAN single point (4 atoms, 12×12×12 k-mesh, spin-polarised): 25 s on 4 vCPUs (Intel Xeon).", "r²SCAN single point, 18 runs (spin-polarised): from 35 s (4 atoms, 12×12×12 k-mesh) to 6.4 min (16 atoms, 432 k-points) on 16 vCPUs, summing to 43 min.", "phonopy, phonon spectrum and thermal properties from given force constants (4 atoms): 2 s on 4 vCPUs (AMD EPYC).", "phonopy, phonon density of states from given force constants (4 atoms): 2 s on 4 vCPUs (AMD EPYC).", "phonopy, phonon dispersion from given force constants (4 atoms): 2 s on 4 vCPUs (AMD EPYC).", "Together these used 12 vCPU-hours."]}}